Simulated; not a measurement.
{"material": "amorphous Ge₃₃Te₃₅Se₃₂", "family": "selector and phase-change alloys", "design": {"base": "Ge", "second": "Te", "second_percent": 35, "third": "Se", "third_percent": 32, "fourth": null, "fourth_percent": 0}, "nominal_atomic_percent": {"Ge": 33.0, "Se": 32.0, "Te": 35.0}, "method": "One cell of this glass, which learned potentials quenched from the melt and DFT then relaxed. One cell's values scatter about the glass's. The melts were cooled under a load, which was chosen to bring six trial glasses near their measured densities. So fast a quench leaves more disorder than a real glass has, and the composition may really crystallise or unmix. VASP then calculated the cells in r²SCAN+rVV10 at one k-point, without spin. A cell counts as relaxed if no force is over 0.15 eV/Å. A learned potential proposes how the ions follow a strain or a field, and directions in which it slides are pinned. That can leave one cell's modulus a fifth too high. The moduli are Voigt's averages, an upper bound. Neighbours are counted within 0.4 Å of the sum of their covalent radii but not across four-membered rings, and their means are over the atoms. The mean bond length averages each kind of bond's median. The formation energy is from the elements' crystals and molecules, whose runs had their own cutoff and k-meshes, with no correction. The electrons' responses are plain r²SCAN's. The spectrum is of independent electrons on a finer mesh, with the empty bands raised by HSE06's shift. Tauc's line is fitted where α is 100,000 to 400,000 per cm. The index is at 1550 nm, from that spectrum alone. The index leaves out the defects' absorption, below the Tauc gap or under 0.25 eV in r²SCAN. A nearly gapless cell's index can be a fifth from the others'.", "check_against_measurements": {"summary": "Against measurements on chalcogenide films and glasses, this method's mean error, and its root-mean-square error in a change, were: density 3% low and 4% (32 cases, and 1 with no value); Young's modulus 14% low and 20% (32 cases); index 7% high and 11% (18 cases); dielectric constant κ 4% high and 24% (8 cases, and 2 with no value); Tauc gap 22% low and 29% (27 cases). Over amorphous materials of all sorts, they were 1% high and 2% for 50 bond lengths, and 1% high and 13% for 53 coordination numbers. Between like materials the Tauc gap did no better than predicting no change. There were too few cases to judge dielectric constant κ. No formation energy or thermal conductivity was compared.", "properties": {"density": {"bar": "met", "least_change_taken_as_resolved": "10%"}, "Young's modulus": {"bar": "missed, with an error in a change of 20%, against a bar of 13% and 44% for predicting no change", "least_change_taken_as_resolved": "22%"}, "refractive index": {"bar": "missed, with an error in a change of 11%, against a bar of 3.5% and 22% for predicting no change", "least_change_taken_as_resolved": "13%"}, "mean bond length": {"bar": "missed, with an error in a change of 2.7% among films, against a bar of 2% and 22% for predicting no change", "least_change_taken_as_resolved": "4%"}, "mean coordination number": {"bar": "missed, with an error in a change of 13% (15% among films), against a bar of 10% and 69% for predicting no change", "least_change_taken_as_resolved": "17%"}}, "failed": {"Tauc gap, between like materials": "an error in a change of 29%, against a bar of 9% and 24% for predicting no change"}}, "atoms_in_the_cell": {"Ge": 33, "Se": 32, "Te": 35}, "density_g_per_cm3": 4.917, "youngs_modulus_gpa": 18.599, "mean_coordination": 2.68, "mean_bond_length_angstrom": 2.538, "formation_energy_ev_per_atom": -0.062, "bulk_modulus_gpa": 15.997, "shear_modulus_gpa": 7.12, "failures": [], "structure_from_the_learned_potential": {"cubic_cell_side_angstrom": 14.674, "positions_angstrom": {"Ge": [[11.309, 8.388, 2.686], [2.299, 10.646, 7.634], [11.103, 14.377, 4.603], [5.105, 12.453, 9.236], [1.179, 14.105, 0.91], [7.08, 3.443, 6.4], [12.334, 4.899, 1.888], [4.633, 8.27, 6.986], [0.075, 3.393, 9.097], [0.807, 7.591, 8.773], [3.383, 1.224, 8.579], [3.232, 11.466, 1.957], [1.464, 6.214, 10.875], [7.163, 11.639, 6.531], [2.472, 12.647, 11.753], [5.998, 2.927, 1.872], [13.673, 1.562, 6.359], [5.282, 5.639, 11.03], [9.408, 11.757, 2.719], [4.02, 3.797, 7.954], [7.807, 8.813, 3.367], [8.805, 6.624, 12.234], [1.24, 2.477, 5.746], [12.436, 0.05, 13.401], [4.478, 7.118, 2.666], [1.898, 9.444, 4.694], [9.777, 12.724, 11.882], [10.831, 3.386, 12.441], [8.463, 3.652, 9.913], [3.694, 7.067, 13.784], [2.705, 1.489, 2.59], [9.476, 5.69, 8.786], [5.715, 13.182, 12.575]], "Se": [[9.749, 14.207, 2.662], [7.62, 13.393, 11.05], [8.446, 7.464, 9.931], [1.971, 12.135, 14.54], [1.085, 1.323, 9.562], [5.395, 7.716, 12.094], [1.368, 3.248, 3.504], [12.941, 2.328, 12.824], [7.742, 3.918, 3.127], [4.963, 1.291, 3.27], [11.03, 5.581, 11.629], [7.267, 4.45, 11.882], [6.289, 7.198, 4.253], [10.721, 6.586, 1.257], [14.214, 4.77, 10.95], [1.818, 14.033, 3.211], [4.084, 14.577, 11.559], [5.337, 5.768, 8.67], [2.538, 12.635, 8.824], [10.155, 14.142, 13.767], [12.662, 2.909, 8.057], [9.858, 8.587, 4.584], [1.073, 10.519, 2.782], [13.419, 13.257, 11.81], [2.998, 8.822, 9.006], [2.259, 1.456, 0.249], [3.798, 10.556, 5.71], [9.846, 1.983, 10.819], [0.335, 9.898, 6.486], [2.86, 0.87, 6.184], [12.22, 1.836, 4.492], [4.885, 4.108, 5.72]], "Te": [[8.085, 1.824, 4.615], [11.571, 13.328, 10.039], [6.893, 2.069, 8.62], [8.714, 5.454, 6.312], [11.865, 9.058, 8.521], [0.251, 7.63, 0.797], [12.292, 9.649, 13.492], [1.443, 4.716, 7.208], [13.919, 13.735, 7.085], [12.953, 12.576, 4.778], [4.57, 10.929, 12.074], [9.642, 11.966, 7.313], [11.14, 2.612, 1.608], [11.948, 6.427, 7.93], [3.157, 4.35, 11.746], [9.733, 14.651, 6.817], [5.771, 13.828, 0.438], [7.215, 1.544, 14.63], [9.896, 10.102, 12.281], [13.292, 14.157, 1.102], [4.435, 9.052, 0.896], [2.447, 6.911, 4.352], [11.933, 10.621, 1.407], [4.476, 4.939, 1.061], [9.338, 3.809, 14.598], [7.733, 11.434, 0.558], [12.813, 5.184, 4.434], [1.333, 8.106, 12.809], [8.35, 8.657, 0.842], [13.608, 7.726, 3.793], [5.736, 13.733, 6.773], [6.387, 9.933, 8.343], [14.436, 4.948, 0.36], [13.997, 9.314, 10.29], [6.834, 11.263, 3.918]]}}, "structure_relaxed_by_dft": {"cubic_cell_side_angstrom": 14.692, "positions_angstrom": {"Ge": [[11.37, 8.374, 2.707], [2.411, 10.61, 7.632], [11.131, 14.357, 4.657], [5.119, 12.601, 9.149], [1.184, 14.041, 0.945], [7.042, 3.418, 6.404], [12.375, 4.873, 1.866], [4.701, 8.235, 7.01], [0.028, 3.447, 9.078], [0.789, 7.642, 8.678], [3.401, 1.27, 8.645], [3.291, 11.421, 1.922], [1.411, 6.27, 10.864], [7.225, 11.627, 6.512], [2.592, 12.566, 11.84], [6.005, 2.964, 1.935], [13.739, 1.507, 6.363], [5.2, 5.589, 11.09], [9.517, 11.741, 2.767], [3.962, 3.798, 7.958], [7.836, 8.842, 3.32], [8.657, 6.567, 12.308], [1.266, 2.456, 5.751], [12.491, 0.12, 13.421], [4.518, 7.094, 2.587], [1.987, 9.38, 4.686], [9.81, 12.897, 11.865], [10.831, 3.416, 12.41], [8.378, 3.68, 9.917], [3.575, 7.044, 13.772], [2.733, 1.429, 2.634], [9.419, 5.751, 8.871], [5.777, 13.282, 12.661]], "Se": [[9.803, 14.195, 2.707], [7.636, 13.589, 11.089], [8.314, 7.495, 10.024], [1.903, 12.045, 14.565], [1.104, 1.431, 9.638], [5.326, 7.678, 12.108], [1.35, 3.179, 3.49], [12.965, 2.39, 12.774], [7.759, 3.976, 3.177], [5.0, 1.29, 3.33], [10.895, 5.621, 11.555], [7.133, 4.347, 11.919], [6.335, 7.19, 4.172], [10.78, 6.597, 1.253], [14.094, 4.923, 10.816], [1.853, 13.978, 3.25], [4.051, 14.619, 11.749], [5.301, 5.713, 8.729], [2.538, 12.592, 8.824], [10.197, 14.301, 13.76], [12.66, 2.833, 8.042], [9.852, 8.588, 4.576], [1.148, 10.466, 2.796], [13.422, 13.284, 11.857], [3.056, 8.777, 9.025], [2.286, 1.369, 0.286], [3.903, 10.485, 5.702], [9.809, 2.031, 10.802], [0.448, 9.802, 6.508], [2.91, 0.879, 6.249], [12.399, 1.705, 4.413], [4.852, 4.129, 5.731]], "Te": [[8.141, 1.868, 4.613], [11.631, 13.493, 10.038], [6.914, 1.992, 8.593], [8.626, 5.476, 6.383], [11.901, 9.201, 8.336], [0.301, 7.601, 0.818], [12.246, 9.713, 13.472], [1.437, 4.715, 7.193], [13.961, 13.698, 7.107], [12.928, 12.504, 4.843], [4.777, 10.954, 12.195], [9.638, 12.039, 7.502], [11.1, 2.617, 1.553], [11.745, 6.571, 7.765], [3.043, 4.355, 11.799], [9.777, 0.005, 6.88], [5.773, 13.865, 0.525], [7.199, 1.565, 0.028], [9.869, 10.286, 12.273], [13.315, 14.18, 1.114], [4.459, 9.029, 0.779], [2.542, 6.854, 4.37], [12.053, 10.59, 1.416], [4.457, 4.902, 0.988], [9.361, 3.859, 14.561], [7.739, 11.459, 0.671], [12.836, 5.078, 4.444], [1.274, 8.182, 12.806], [8.391, 8.656, 0.806], [13.608, 7.662, 3.878], [5.74, 13.725, 6.649], [6.301, 10.061, 8.44], [14.544, 4.92, 0.411], [14.008, 9.401, 10.144], [6.877, 11.302, 3.865]]}}, "run_times": ["melt and quench on a learned NEP in LAMMPS, and an anneal on PET-MAD-S 1.6, 6 runs (100 atoms): 703 to 890 s each on 4 vCPUs (AMD EPYC, Intel Xeon).", "r²SCAN+rVV10 relaxation in VASP, 6 runs (100 atoms): 306 to 1,236 s each on 16 vCPUs (AMD EPYC, Intel Xeon).", "r²SCAN response to a field in VASP, 4 runs (100 atoms): 1,524 to 3,375 s each on 16 vCPUs (AMD EPYC, Intel Xeon).", "r²SCAN+rVV10 force constants in VASP, 4 runs (100 atoms): 516 to 772 s each on 16 vCPUs (AMD EPYC, Intel Xeon).", "r²SCAN+rVV10 elastic constants in VASP, 6 runs (100 atoms): 632 to 1,698 s each on 16 vCPUs (AMD EPYC, Intel Xeon).", "HSE06 levels in VASP, 4 runs (100 atoms): 175 to 219 s each on 16 vCPUs (AMD EPYC, Intel Xeon).", "r²SCAN optical spectrum in VASP, 4 runs (100 atoms): 480 to 839 s each on 16 vCPUs (AMD EPYC, Intel Xeon)."]}